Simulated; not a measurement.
{"formula": "GdBi2O4Br", "space_group": "P4/mmm", "property": "electric field gradients and quadrupole couplings", "method": {"name": "r²SCAN", "program": "dft", "known_error": "In our tests on 74 crystals, none a known magnet or with a U, 83 quadrupole couplings lay typically 10% from the measured ones, but small ones can be far off, and in four salts with nearly degenerate d orbitals Fe's Mössbauer splittings were mostly 1.6 to 3 times too large."}, "notes": ["The gradients are for atoms at rest. Vzz is the tensor's principal value of largest size. A coupling is the size of eQVzz/h, for the isotope's tabulated quadrupole moment Q (Stone, IAEA, INDC(NDS)-0833, 2021, and for Bi arXiv:2503.19488). The gradients are calculated with harder PAW data than usual, which can change the gradients at elements other than Bi by about a tenth.", "Spin–orbit coupling is left out, which can move the gradients at and beside Gd and Bi. In our tests it moved some heavy elements' by next to nothing, and Bi's in Bi₂Se₃ by over half.", "The gradient at Gd is less sure than the known error says: in our tests on three metals, Gd's was 0.4 to 1.6 times the measured one.", "The gradients are those of the magnetic state, whose order, uneven filling of the orbitals or slight distortion can give a site a gradient or an asymmetry that the structure's symmetry forbids. Where it makes a site's atoms differ, the largest is given. An NQR line leaves out the hyperfine field of that order, which would split it.", "The remaining notes are on the crystal's structure and ground state.", "The gap in r²SCAN is typically 20 to 30% too narrow, by our tests.", "With spin–orbit coupling a gap in r²SCAN is usually too narrow, so it needn't be nearer the real one than the gap without.", "r²SCAN can choose the wrong magnetic order, or give one to a crystal that really has none."], "caution": "Some of these results are doubtful; see the notes after them.", "structure": {"cell": {"a": 3.904, "c": 9.291}, "sites": [["Gd", "1a", 0, 0, 0], ["Bi", "2h", 0.5, 0.5, 0.2694], ["O", "4i", 0, 0.5, 0.152], ["Br", "1b", 0, 0, 0.5]], "relaxed_in": "r²SCAN", "starting_structure": "a measured one from the Crystallography Open Database"}, "values": {"sites": {"Gd": {"Vzz_1e21_V_per_m2": -6.37, "asymmetry": 0.0, "isotope": "155Gd", "quadrupole_coupling_size_MHz": 195, "highest_NQR_line_MHz": 97.7}, "Bi": {"Vzz_1e21_V_per_m2": -21.6, "asymmetry": 0.0, "Vzz_axis": "along c", "isotope": "209Bi", "quadrupole_coupling_size_MHz": 221, "highest_NQR_line_MHz": 36.8}, "O": {"Vzz_1e21_V_per_m2": 6.8, "asymmetry": 0.89, "isotope": "17O", "quadrupole_coupling_size_MHz": 4.21, "highest_NQR_line_MHz": 1.13}, "Br": {"Vzz_1e21_V_per_m2": 3.11, "asymmetry": 0.0, "isotope": "79Br", "quadrupole_coupling_size_MHz": 23.2, "highest_NQR_line_MHz": 11.6}}}, "ground_state": {"method": "r²SCAN", "program": "dft", "energy_above_hull_meV_per_atom": 0, "magnetic_order": "antiferromagnetic"}, "notes_on_the_results": {"notes": ["By Löwdin's projections, Bi's p orbital along the axis of Vzz holds 0.67 electrons, and the two across it 0.54 each on average. These counts move charge from anions to cations, so they compare only between sites with like neighbours, and to about 0.03 electron. In our tests an imbalance of under 0.2 electron followed the gradient poorly.", "Where the asymmetry is near 1, Vzz's sign and axis say little."]}, "run_times": {"this_property": ["r²SCAN single point with electric field gradients (16 atoms, 128 k-points, spin-polarised, 800 eV cutoff): 2.0 min on 4 vCPUs (AMD EPYC).", "r²SCAN single point (16 atoms, 128 k-points, spin-polarised): 85 s on 4 vCPUs (Intel Xeon).", "Together these used 14 vCPU-minutes."]}}